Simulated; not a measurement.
{"material": "amorphous As₁₁Te₅₀Se₃₉", "nominal_atomic_percent": {"As": 11.0, "Se": 39.0, "Te": 50.0}, "how_its_cells_were_made": "A learned potential (a NEP) cooled 6 melts of about 100 atoms (starting temperature 1200 K) at 0.7 K/ps, under 0.3 GPa, and another, PET-MAD, annealed them. VASP, in r²SCAN+rVV10 without spin, then relaxed each glass's atoms and volume at 0 K. The melts were cooled under a load, which was chosen to bring six trial glasses near their measured densities. So fast a quench leaves more disorder than a real glass has, and the composition may really crystallise or unmix.", "cell": "Number 6 of 6. One cell's values scatter about the glass's.", "atoms_in_the_cell": {"As": 12, "Se": 40, "Te": 51}, "structure": {"method": "A learned potential's quench, last relaxed in r²SCAN+rVV10 by our DFT code.", "cubic_cell_side_angstrom": 14.953, "positions_angstrom": {"As": [[0.35, 7.68, 5.33], [12.94, 12.38, 8.56], [14.5, 3.62, 7.95], [10.4, 3.49, 7.9], [0.46, 11.36, 4.55], [2.11, 1.33, 12.39], [1.08, 9.02, 2.3], [7.25, 2.24, 1.77], [10.72, 8.44, 13.35], [10.44, 6.26, 1.26], [14.18, 0.5, 10.28], [2.57, 1.75, 7.7]], "Se": [[13.51, 14.83, 4.36], [11.53, 12.63, 10.56], [1.93, 7.34, 0.81], [8.43, 0.6, 7.57], [11.55, 9.09, 11.16], [8.22, 12.87, 5.37], [6.11, 4.23, 2.58], [4.03, 13.44, 12.71], [8.55, 9.47, 13.08], [8.76, 3.48, 0.32], [10.09, 6.13, 12.97], [10.16, 8.44, 2.39], [12.76, 10.03, 7.93], [0.15, 10.49, 0.64], [13.57, 3.78, 1.45], [4.02, 2.72, 11.76], [5.33, 13.37, 7.01], [0.19, 2.45, 11.4], [13.07, 3.71, 5.99], [12.95, 8.03, 4.61], [0.34, 12.78, 6.45], [5.32, 9.47, 14.6], [1.8, 3.92, 7.03], [14.47, 1.15, 7.92], [1.04, 13.94, 10.73], [14.2, 14.0, 13.48], [0.23, 5.6, 3.97], [8.54, 1.33, 11.6], [14.9, 6.79, 7.46], [4.28, 5.71, 10.32], [10.6, 5.28, 3.51], [4.91, 2.45, 7.8], [2.89, 11.82, 4.33], [4.5, 7.49, 8.76], [8.82, 10.71, 4.68], [8.38, 4.06, 9.1], [8.67, 1.73, 3.65], [5.48, 14.19, 3.1], [11.84, 3.79, 9.84], [11.02, 12.84, 7.11]], "Te": [[4.97, 5.41, 6.3], [4.25, 2.78, 3.76], [1.14, 5.57, 12.98], [1.98, 11.23, 7.93], [1.55, 2.2, 14.83], [6.87, 3.81, 13.57], [5.1, 5.58, 14.76], [1.95, 10.5, 13.73], [3.63, 1.02, 1.52], [7.8, 12.57, 13.0], [7.35, 11.88, 7.81], [3.0, 13.24, 0.07], [7.59, 5.55, 5.48], [4.85, 7.6, 12.86], [9.81, 12.47, 1.86], [8.71, 6.52, 9.74], [3.92, 7.5, 4.76], [6.64, 9.68, 3.78], [0.35, 11.33, 10.31], [6.22, 11.01, 10.44], [12.32, 10.4, 5.35], [11.34, 5.59, 6.62], [1.72, 5.27, 10.38], [6.21, 14.9, 13.02], [2.52, 0.54, 5.27], [14.42, 13.09, 2.72], [12.98, 11.87, 12.53], [12.08, 6.35, 9.81], [5.55, 12.5, 1.35], [9.15, 9.73, 10.21], [3.51, 10.2, 2.47], [0.38, 8.24, 9.98], [10.03, 13.72, 14.35], [10.96, 0.46, 7.11], [11.74, 10.51, 1.99], [13.09, 6.15, 0.85], [12.63, 5.74, 12.7], [8.24, 14.24, 9.74], [8.57, 7.56, 7.13], [3.62, 13.55, 8.82], [7.63, 8.91, 0.67], [0.19, 8.41, 12.76], [3.82, 9.64, 10.08], [2.35, 5.46, 2.6], [12.16, 2.46, 13.96], [5.23, 9.5, 6.23], [10.9, 2.82, 2.94], [12.77, 0.1, 0.41], [11.08, 0.98, 11.82], [0.33, 1.72, 4.16], [5.33, 1.23, 10.09]]}}, "density": {"method": "The volume that VASP's r²SCAN+rVV10 gave after the learned potential's quench.", "known_error": "It was about 4% under the measured density in 32 chalcogenide glasses and films.", "g_per_cm3": 5.25}, "thermal_conductivity": {"method": "Calculated by the harmonic theory of Allen and Feldman, in r²SCAN+rVV10 without spin, by our plane-wave PAW DFT code. That relaxed the cell's atoms again at its volume, to 0.003 eV/Å, and found its force constants by perturbation theory, at 300 eV and Γ. They were interpolated to 4×4×4 wavevectors. The long-ranged forces of the Born charges are left out in this cell, where the filled and empty levels at that k-point, which may be a defect's, lie within 0.5 eV, and the levels there are smeared by 0.05 eV. A mode's diffusivity sums its couplings to the others by the heat flux, and we gave that sum's delta function a Gaussian's standard deviation of 0.28 meV, which is four spacings of the lower half of the modes. The modes have Bose–Einstein statistics, and the structure is frozen at every temperature. Anharmonicity, the long free paths of sound waves, any electrons' heat and a film's interfaces are left out.", "known_error": "It usually reads low, and it failed its check on changes. For about 35 chalcogenide glasses and films at room temperature, it gave a median of about 0.75 of the measured value, and 0.6 to 1.15 for eight in ten. Most bulk selenides read about 0.7, as did Ge₂Sb₂Te₅, the best-measured film, while one laboratory's films and two Te-rich glasses mostly read high. It followed the changes among bulk Ge–Ga–Se glasses, but among like tellurides it did worse than assuming none. Other temperatures are unchecked, and many such glasses soften or crystallise below 600 K.", "cautions": ["Some of these results are doubtful; see the notes after them."], "at_300_k_w_per_m_k": 0.147, "along_x_y_and_z_at_300_k_w_per_m_k": [0.141, 0.145, 0.153], "by_temperature_w_per_m_k": {"100 K": 0.138, "150 K": 0.143, "200 K": 0.145, "250 K": 0.146, "300 K": 0.147, "400 K": 0.147, "500 K": 0.147, "600 K": 0.148}, "notes_on_the_results": {"cautions": ["In this cell, some interpolated modes away from Γ are imaginary, and are left out."]}}, "run_times": ["r²SCAN+rVV10 relaxation, perturbation theory and Allen–Feldman sums in our DFT code (103 atoms): 3,099 s on 16 vCPUs (AMD EPYC)."]}